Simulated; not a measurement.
{"step": "Ru(CH2CHCHCH)* → Ru* + CH2CHCHCH*", "face": "Ru(10-11)", "about": "Part of a network of reactions for the thermal atomic layer deposition of Ru on itself. The slab was cut from the crystal at rev-vdW-DF2's lattice (a = 2.711, c = 4.276 Å), and is 6.5 Å thick, with its lowest 50% of atoms held. In rev-vdW-DF2 its surface energy is 10% above that of the lowest face that was tried, (0001). In rev-vdW-DF2's tests of this slab with Cl, CO and an adatom, a finer k-mesh than the energies' moved an energy of adsorption by up to 0.02 eV (1.0%), a wider cell (where the site was the same) by 0.008 eV (0.4%), and more held layers by 0.09 eV (4.8%), where the percentages are of those energies' mean size.", "method": "Plane-wave PAW DFT in our DFT code. rev-vdW-DF2 made the structures and vibrations, from starts that learned potentials proposed, and r²SCAN+rVV10, optB88-vdW and RPBE are single points on those structures. optB88-vdW is close kin to rev-vdW-DF2, so their agreement shows little, and RPBE has no dispersion, so it binds large fragments too weakly. A star marks what is adsorbed. Each fragment is alone in its cell on a clean face, where a film that grows is crowded and rough. Energies are electronic, with no zero-point energy unless they say so. The slab is Ru56, with its lowest 28 atoms held, in a cell of 0.93 nm² by 25 Å, with a dipole correction. Its k-mesh is 2×2 shifted for structures and 3×3 for energies, which are extrapolated from a Gaussian smearing of 0.2 eV. Each energy had a search for lower electronic states. rev-vdW-DF2's also tested for a magnet, and the other methods have spin only where it found one. Wavenumbers are with the slab held still, so by the reduced mass the stretch of a bond to one of its atoms is too low, by up to about half where that atom is much the lighter. Reactants and products are each at their lowest found, and apart, from runs that aren't among those timed here. Atoms count as bonded within 1.22 times the sum of their covalent radii plus 0.1 Å, and hollows of different stacking aren't told apart.", "search": "The learned potential PET-MAD began 32 scans, and refined the lowest, which it also tried at 24 other places. Another learned potential climbed from 32 copies of the lowest tops. DFT tried 1 of the lowest paths, and a lower one may exist. Moves between sites and conformers are taken to be faster than the step. One calculator jumped between all these structures, which is the likely cause of any warning on its trajectory's energy.", "known_errors": ["Against 15 barriers of small molecules on Ru, Rh, Ir and NiAl, derived from measurements (three are those of functionals that match molecular beams, one of them RPBE), the mean absolute error was 0.41 eV (46% of the mean size) in rev-vdW-DF2, 0.50 (55%) in r²SCAN+rVV10, 0.35 (39%) in optB88-vdW and 0.16 (18%) in RPBE. On average rev-vdW-DF2 put the 7 from the gas 0.56 eV (77%) too low, the 5 splittings on the surface 0.29 eV (31%) too low and the 3 recombinations 0.28 eV (22%) too high. In rev-vdW-DF2, 29 differences between them of over 0.2 eV (0.87 on average) were 58% off, and 86% had the right sign. So rev-vdW-DF2 missed our pass mark (0.2 eV and 25%, with differences under 50% off and 85% right in sign). RPBE met it. Trends between faces are barely tested. No measured case had a halogen, a precursor or a large ligand, or was on Mo or a silicide.", "In all 26 whole reactions that were checked against tabulated enthalpies (of metal halides, carbonyls and RuO₄), all four methods put the way from the gaseous precursor to the film too far uphill, by a mean 1.6 to 1.9 eV a molecule (47% to 57% of the mean size). Their spread doesn't show this error, and how it's shared among the steps is unknown.", "A random 162 steps were searched again on PET-MAD alone, about three times as hard and from another seed. In rev-vdW-DF2 its top was over 0.1 eV lower (about 14% of a typical barrier) in 24, and that much higher in 11. Only 10 of the lower ones were converged saddles that lead to the products, and those were at most 0.5 eV lower.", "As a test of the program alone, VASP made r²SCAN+rVV10 single points on the same structures for 1099 steps of smaller fragments without spin. Its barriers differed from our DFT code's by a mean 0.004 eV (0.6% of their mean size), and by at most 0.03."], "outcome": "The top is a saddle that was converged on DFT's forces, with a negative curvature along its mode. DFT relaxations from its two sides gave the structures before and after it. Those could stop at 0.05 eV/Å, so either may be a shelf and no true minimum.", "top_above_the_reactants_eV": {"rev-vdW-DF2": 0.71, "r²SCAN+rVV10": 0.78, "optB88-vdW": 0.72, "RPBE": 0.94, "range": "0.23 eV, 29% of their mean size (0.07 eV without RPBE)"}, "reaction_energy_eV": {"rev-vdW-DF2": -0.13, "r²SCAN+rVV10": -0.1, "optB88-vdW": -0.13, "RPBE": 0.06, "range": "0.19 eV, 181% of their mean size (0.03 eV without RPBE)", "signs": "differ, but only by RPBE's"}, "rates": {"about": "By transition-state theory, at kT/h over the highest in free energy of the top and the two sides, with no tunnelling, diffusion or count of equivalent paths. Where two fragments meet, a constant is per site, and is to be multiplied by both coverages. The adsorbate's atoms vibrate harmonically on a rigid slab, with imaginary modes and those under 50 cm⁻¹ raised to that, which understates the entropy of what is loosely bound.", "°C": [200, 300, 400], "forward": {"rev-vdW-DF2_zero_point_change_to_the_top_eV": -0.04, "rev-vdW-DF2_prefactor_over_the_top_at_300_°C_per_s": "3.9e+12", "log10_rate_constant_per_s": {"rev-vdW-DF2": [5.4, 6.7, 7.6], "r²SCAN+rVV10": [4.7, 6.1, 7.1], "optB88-vdW": [5.3, 6.6, 7.5], "RPBE": [3.0, 4.7, 5.9], "range": [2.4, 2.0, 1.7], "range_without_RPBE": [0.7, 0.6, 0.5]}}, "backward": {"rev-vdW-DF2_zero_point_change_to_the_top_eV": -0.03, "rev-vdW-DF2_prefactor_over_the_top_at_300_°C_per_s": "2.0e+12", "log10_rate_constant_per_s": {"rev-vdW-DF2": [3.7, 5.2, 6.3], "r²SCAN+rVV10": [3.3, 4.9, 6.0], "optB88-vdW": [3.6, 5.2, 6.2], "RPBE": [3.2, 4.8, 5.9], "range": [0.5, 0.4, 0.4], "range_without_RPBE": [0.4, 0.3, 0.3]}}}, "in_rev-vdW-DF2": {"apart": {"Ru(CH2CHCHCH)*": "Ru to 4 Ru; C to 3 Ru; H to 1 Ru; C to 1 Ru", "Ru*": "Ru to 4 Ru", "CH2CHCHCH*": "C to 3 Ru; C to 1 Ru (×2); C to 2 Ru"}, "along_the_path": {"before": {"eV_against_the_top_on_the_structures_mesh": -0.16, "parting_Ru1–C8_Å": 2.25, "bonded": "Ru to 4 Ru; C to 3 Ru; C to 1 Ru (×3)"}, "top": {"eV_against_the_top_on_the_structures_mesh": 0.0, "parting_Ru1–C8_Å": 2.93, "bonded": "Ru to 4 Ru; C to 3 Ru; H to 1 Ru; C to 1 Ru (×3)"}, "after": {"eV_against_the_top_on_the_structures_mesh": -0.1, "parting_Ru1–C8_Å": 3.32, "bonded": "Ru to 5 Ru; C to 3 Ru; C to 1 Ru (×2); C to 2 Ru; H to 1 Ru"}}, "at_the_top": {"bonds_to_the_slab_Å": {"Ru1–Ru(s)": [2.35, 2.39, 2.65, 2.72], "C2–Ru(s)": [2.04, 2.18, 2.19], "H3–Ru(s)": [1.98], "C4–Ru(s)": [2.19], "C6–Ru(s)": [2.17], "C8–Ru(s)": [2.23]}, "own_bonds_Å": {"C2–H3": 1.16, "C2–C4": 1.43, "C4–C6": 1.48, "C6–C8": 1.42}, "bader_charge_e": -0.68, "bader_charges_e": {"Ru1": -0.04, "C2": -0.43, "C4": -0.09, "C6": -0.09, "C8": -0.18}, "work_function_eV": {"clean": 5.2, "with_it": 4.29}, "d_band_centre_of_the_bonded_atoms_when_clean_eV": -1.38, "largest_move_of_a_slab_atom_Å": 0.25, "wavenumbers_cm-1": "106i 81 136 170 203 239 300 353 393 460 473 541 661 690 760 812 874 913 1041 1116 1156 1189 1277 1342 1406 2378 2840 2943 2960 3008", "structure_Å": "Ru1 0.00 0.00 1.47; C2 -3.47 -4.17 1.30; H3 -4.11 -5.06 1.66; C4 -3.77 -2.92 1.93; H5 -4.67 -2.81 2.55; C6 -2.62 -2.02 2.19; H7 -1.78 -2.43 2.76; C8 -2.79 -0.61 2.14; H9 -2.16 0.05 2.76; H10 -3.82 -0.19 2.05; Ru(s) 0.73 1.40 -0.27; Ru(s) 0.67 -1.53 -0.24; Ru(s) -1.88 1.36 0.05; Ru(s) -1.91 -1.37 0.24; Ru(s) -4.15 -5.52 -0.26; Ru(s) -4.15 -2.74 -0.22; Ru(s) -1.87 -4.16 0.02"}}, "run_times": ["a search for a fragment's poses with the learned potential PET-MAD (66 atoms): 898 s on 16 vCPUs (Intel Xeon).", "a search for a step's saddles with the learned potential PET-MAD (66 atoms): 1,041 s on 16 vCPUs (AMD EPYC).", "rev-vdW-DF2 search for a saddle and its ends in our DFT code, with the learned potential PET-MAD choosing the steps (66 atoms): 286 s on 16 vCPUs (AMD EPYC).", "rev-vdW-DF2 relaxation of a slab in our DFT code (56 atoms): 27 s on 16 vCPUs (AMD EPYC).", "rev-vdW-DF2 single point on a slab in our DFT code, with a search for lower electronic states, 3 runs (56 to 66 atoms): 19 to 386 s each on 16 vCPUs (AMD EPYC).", "r²SCAN+rVV10 single point on a slab in our DFT code, with a search for lower electronic states, 2 runs (56 to 66 atoms): 107 to 455 s each on 16 vCPUs (AMD EPYC, Intel Xeon).", "optB88-vdW single point on a slab in our DFT code, with a search for lower electronic states, 2 runs (56 to 66 atoms): 68 to 177 s each on 16 vCPUs (Intel Xeon).", "RPBE single point on a slab in our DFT code, with a search for lower electronic states, 2 runs (56 to 66 atoms): 29 to 75 s each on 16 vCPUs (AMD EPYC, Intel Xeon).", "searches for saddles and their ends with a learned potential, and not DFT (66 atoms): 21 s on one shared H100.", "rev-vdW-DF2 force constants of an adsorbate by finite differences in our DFT code, 2 runs (66 atoms): 388 to 954 s each on 16 vCPUs (AMD EPYC, Intel Xeon)."]}